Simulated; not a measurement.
{"property": "adsorption energy", "adsorbate": "Ta(NtBu)(NEt2)3", "adsorbate_name": "(tert-butylimido)tris(diethylamido)tantalum", "adsorbate_formula": "C16H39N4Ta", "surface": "bare bixbyite In₂O₃(111)", "series": ["Adsorption of compounds of Ta on bare bixbyite In₂O₃(111), changing the ligands", "Adsorption of Ta(NtBu)(NEt2)3 on bare oxides, changing the oxide", "Adsorption of Ta(NtBu)(NEt2)3 on bixbyite In₂O₃(111), changing how the surface is ended"], "definition": "The energy of the slab with one adsorbate, less those of the relaxed clean slab and the free adsorbate, so that a negative one means binding. It has no zero-point, thermal or spin–orbit term.", "method": "Plane-wave PAW DFT, with a dipole correction and Gaussian smearing of 0.01 eV, extrapolated to none. r²SCAN+rVV10 relaxed the slabs at a cutoff of 570 eV with the Γ point. rev-vdW-DF2, RPBE-D3, HSE06-D3 and ωB97M-V are self-consistent single points on those structures, at 510 eV (570 for ωB97M-V). D3 is the dftd3 library's, with zero damping for RPBE and Becke–Johnson damping for HSE06. The free adsorbate is in a box, at Γ, relaxed from a conformer that the learned potential OrbMol chose. The DFT code's cutoffs are the middle of a smooth edge, and its single points have its search for lower electronic states. The slab's runs have no spin, and that with the adsorbate was tested for a magnetic state.", "slab": "The slab was cut from the bulk crystal, with 3 trilayers, of which the lowest is held. Its back is bare and relaxed. Its cell has 72 O and 48 In, and one adsorbate on one side, which is 0.56 per nm².", "search": "The learned potential PET-MAD with D3 and another learned potential proposed poses from 240 starts and 48 further moves. DFT took a few steps in 10 trials, and went on to relax 2. The search was for the whole molecule, and didn't look for its reactions, whose products may lie much lower. Starts were put in contact, so a barrier may lie between the gas and a structure here.", "known_errors": "Against 25 measured energies of small molecules on bare MgO, TiO₂ and ZnO, r²SCAN+rVV10 passed our check. It missed them by 0.12 eV on average (20% of their mean), always binding too strongly, and changes between like cases by 0.08 eV (23%). The other methods' errors in the energies were 9% in rev-vdW-DF2, 17% in RPBE-D3, 24% in HSE06-D3 and 19% in ωB97M-V. None of those adsorbates had Ta, so this case counts as unchecked. In 76 adsorptions of molecules on silicon and, less often, its oxide and nitride, mostly weak ones, the mean differences from our values corrected to CCSD(T) were 8% (0.05 eV) for r²SCAN+rVV10, 10% for rev-vdW-DF2, 12% for ωB97M-V, 15% for RPBE-D3 and 17% for HSE06-D3. In 70 random cases, two searches that were at least as thorough as this one differed by over 0.05 eV in five (by up to 1.2 eV, or about 50%), and in a sixth only one of them found a minimum with the molecule whole. So a lower structure is missed in a few per cent or more. In 25 cases, 1.3 to 2 times the area moved the energy by 0.02 eV on average (1%), and 0.19 at most. In 27 cases on nine crystalline faces, a slab half as thick again moved it by 0.01 eV on average (1%) and 0.08 at most, but on rutile TiO₂(110) the thickness moved it by up to 0.3 eV (12%).", "notes": ["Relaxed again without the slab, the molecule ended 0.01 eV below its first form in r²SCAN+rVV10, and the energies count from that lower one, which needn't be the lower in the other functionals."], "adsorption_energy_eV": {"r²SCAN+rVV10": -2.64, "rev-vdW-DF2": -1.84, "RPBE-D3": -1.74, "HSE06-D3": -2.67, "ωB97M-V": -2.81}, "agreement": "The 5 functionals agree on the sign. They span 1.07 eV, or 41% of r²SCAN+rVV10's value.", "log10_of_the_desorption_rate_per_s": {"about": "Only an estimate, which takes the binding energy for the barrier. Its prefactor of 1e16 per second is assumed, and could be off by two or three powers of ten. Each 0.1 eV of error in the energy is about another, and r²SCAN+rVV10 mostly binds too strongly, so the true rate is probably higher, and may lie outside the range. A reaction may come first.", "150 °C": {"r²SCAN+rVV10": -15, "range_over_the_functionals": [-17, -5]}, "300 °C": {"r²SCAN+rVV10": -7, "range_over_the_functionals": [-9, 1]}}, "in_r²SCAN+rVV10": {"geometry": {"about": "A bond here is a distance within 0.4 Å of the sum of two covalent radii, or 0.3 Å with H.", "binding": "Its Ta is bonded to 1 O of the surface; 2 of its N are each bonded to 1 In of the surface.", "bonds_to_the_surface": {"adsorbate Ta (which had bonds to 4 N) to surface O (which had bonds to 3 In)": {"ang": [2.31], "bond_index_ICOBI": [0.31]}, "adsorbate N (which had bonds to 2 C and 1 Ta) to surface In (which had bonds to 5 O)": {"ang": [2.35, 2.45], "bond_index_ICOBI": [0.4, 0.36]}}, "height_of_its_lowest_N_over_the_outermost_O_ang": 1.13, "its_most_changed_bonds_free_and_adsorbed_ang": {"Ta–N": [[1.998, 2.177], [1.998, 2.153], [1.998, 1.958], [1.775, 1.791]], "C–N": [[1.458, 1.486], [1.459, 1.481], [1.457, 1.476], [1.458, 1.47]], "C–C": [[1.525, 1.51], [1.526, 1.512], [1.526, 1.522], [1.533, 1.536]]}, "largest_move_in_the_slab_but_for_H_ang": {"O": 0.32}, "shortest_distance_to_its_periodic_images_ang": 5.09}, "parts_of_the_energy_eV": {"straining_the_slab": 0.79, "straining_the_adsorbate": 1.79, "between_its_periodic_images_without_the_slab": -0.02, "joining_the_two_in_those_shapes": -5.2}, "rVV10's_term_within_the_whole_eV": -1.42, "bader_charges_e": {"net_on_the_adsorbate's_atoms": 0.2, "at_its_closest_bonds_before_and_after": {"adsorbate Ta (which had bonds to 4 N)": [2.5, 2.53], "surface O (which had bonds to 3 In)": [-1.23, -1.32], "adsorbate N (which had bonds to 2 C and 1 Ta)": [-1.25, -1.21], "surface In (which had bonds to 5 O)": [1.89, 1.9]}}, "dipole_of_the_free_adsorbate_debye": 1.62, "shift_of_the_vacuum_level_on_adsorption_eV": -0.91, "structure": {"about": "In Å, from the slab's nearest atom, with z along the outward normal.", "cell_ang": [[14.324, 0.0, 0.0], [-7.162, 12.405, 0.0], [0.0, 0.0, 32.0]], "adsorbate": ["Ta -3.76 -0.01 2.56", "C -5.66 1.23 5.91", "C -5.47 -0.17 5.30", "C -4.68 -1.03 6.30", "C -6.86 -0.79 5.11", "N -4.73 -0.09 4.06", "H -4.70 1.69 6.16", "H -6.24 1.16 6.84", "H -6.19 1.89 5.23", "H -5.19 -1.04 7.27", "H -3.67 -0.64 6.44", "H -4.61 -2.06 5.95", "H -6.80 -1.76 4.61", "H -7.50 -0.13 4.51", "H -7.34 -0.93 6.07", "C -1.29 2.68 4.66", "C -1.98 1.32 4.72", "N -2.15 0.71 3.41", "C -0.89 0.55 2.68", "C 0.20 -0.20 3.44", "H -1.78 3.33 3.93", "H -0.24 2.60 4.37", "H -1.32 3.16 5.64", "H -2.97 1.43 5.17", "H -1.41 0.65 5.38", "H -0.52 1.53 2.35", "H -1.10 -0.01 1.77", "H 0.59 0.37 4.28", "H 1.03 -0.39 2.76", "H -0.17 -1.16 3.81", "C -2.41 -2.89 4.22", "C -2.50 -2.83 2.70", "N -3.67 -2.12 2.13", "C -4.94 -2.70 2.61", "C -5.31 -4.04 2.01", "H -1.46 -3.34 4.49", "H -3.20 -3.49 4.67", "H -2.45 -1.89 4.66", "H -2.49 -3.86 2.32", "H -1.61 -2.36 2.29", "H -4.93 -2.76 3.70", "H -5.75 -2.00 2.36", "H -4.51 -4.77 2.08", "H -6.20 -4.47 2.48", "H -5.58 -3.86 0.97", "C -7.29 0.37 1.83", "C -6.46 1.59 2.12", "N -5.06 1.49 1.66", "C -4.43 2.82 1.79", "C -4.54 3.51 3.15", "H -8.34 0.56 2.05", "H -6.98 -0.49 2.43", "H -7.20 0.07 0.78", "H -6.48 1.78 3.20", "H -6.93 2.46 1.63", "H -3.36 2.72 1.54", "H -4.89 3.49 1.04", "H -3.92 4.41 3.13", "H -5.56 3.82 3.37", "H -4.18 2.86 3.95"], "nearest_atoms_of_the_slab": ["O 0.00 0.00 0.00", "O -1.50 3.18 0.53", "In -5.09 -5.58 -0.45", "O -3.06 0.02 0.36", "In -4.87 0.91 -0.60", "O -1.32 -3.02 0.02", "In -3.29 -2.07 -0.29", "O -8.82 -0.69 -0.90", "O -6.55 -4.24 -1.32", "O -5.02 4.83 -1.10", "In -3.00 4.33 -0.47", "In -8.69 1.41 -0.84", "O -8.80 3.31 0.05", "O -5.37 -1.25 -0.64", "O -6.61 2.07 -0.99", "O -6.84 -6.30 0.52", "O -3.67 -4.08 -1.02", "In -1.56 1.33 -0.61", "In -7.21 -2.22 -0.79", "In -7.04 4.23 -0.61", "O -3.23 -6.47 0.19", "O -3.41 2.38 -1.29", "In -1.73 -5.09 -0.33", "In 0.48 -2.00 -0.38", "O -8.81 -3.29 0.05", "O 1.95 3.03 0.54", "O -3.15 6.38 0.18", "In -8.41 -5.31 -0.57"]}}, "orbital_levels_from_the_vacuum_eV": {"about": "A thin slab's edges differ from a thick crystal's, and may be those of either face. An empty level within 1.2 eV of the vacuum is left out.", "r²SCAN+rVV10": {"clean_slab_over_the_whole_zone": {"highest_filled": -6.5, "lowest_empty": -5.09}, "free_adsorbate": {"highest_filled": -4.65}, "with_the_adsorbate_on_the_mesh": {"highest_filled": -5.25, "lowest_empty": -4.09, "shares_of_those_on_the_adsorbate": [0.95, 0.04]}}, "HSE06": {"clean_slab_over_the_whole_zone": {"highest_filled": -7.18, "lowest_empty": -4.79}, "free_adsorbate": {"highest_filled": -5.26}, "with_the_adsorbate_on_the_mesh": {"highest_filled": -5.83, "lowest_empty": -3.87, "shares_of_those_on_the_adsorbate": [0.96, 0.03]}}}, "runs_below": "They are those on the slab with its adsorbate, and any that ran out of memory. The references' had like inputs, and are left out with their warnings. The first steps were stopped after six on purpose, which the DFT code can call a failure.", "run_times": ["relaxations with a learned potential, and not DFT (180 atoms): 76 s on one shared H100.", "search for poses with the learned potential PET-MAD-S 1.6.0 and D3 (180 atoms): 3,326 s on 16 vCPUs (Intel Xeon).", "r²SCAN+rVV10 first steps from several poses in the DFT code, 3 runs (180 atoms): 350 to 1,613 s each on 8 vCPUs (AMD EPYC, Intel Xeon).", "r²SCAN+rVV10 relaxation, 2 runs (180 atoms): 564 to 1,114 s each on 8 vCPUs (AMD EPYC, Intel Xeon).", "r²SCAN+rVV10 single point (180 atoms): 540 s on 16 vCPUs (Intel Xeon).", "rev-vdW-DF2 and RPBE single points (180 atoms): 89 s on 8 vCPUs (AMD EPYC).", "HSE06 single point (180 atoms): 1,492 s on 8 vCPUs (Intel Xeon).", "run in the DFT code that needed more memory, 2 runs: 118 to 747 s each on 8 vCPUs (AMD EPYC, Intel Xeon).", "ωB97M-V single point (180 atoms): 1,776 s on 16 vCPUs (Intel Xeon)."]}